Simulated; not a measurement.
{"formula": "Sc2W3O12", "space_group": "Pbcn", "property": "point defect", "of": {"defect": "interstitial W"}, "method": {"name": "r²SCAN supercell at one k-point, searched from several starting structures in PBEsol, corrected for its size, and set against HSE06's band edges", "program": "VASP 6.6.1, with our DFT code for the band edges and the permittivity, and pydefect 0.10.1 for the correction", "known_error": "This sort of defect wasn't checked systematically, but donors' levels deeper than 0.1 eV were 0.4 eV from measured ones on average, and anion vacancies' 0.6 eV; formation energies were 0.5 eV off for Schottky and Frenkel pairs, nearly all in halides, and a like calculation of neutral oxygen vacancies was 0.8 eV off."}, "notes": ["Charges from +6 to −4 were calculated, in a supercell of 68 atoms whose images lie 9.6 Å apart. There, at one mean-value k-point, away from Γ, VASP relaxed 26 defect structures with PBEsol, and then, with r²SCAN, the best at each charge that the defect held. A relaxation stops, often at its first step in the second functional, once it is predicted to gain under 4 meV more in the first or 8 meV in the second, and that gain is counted. One that runs out of steps may have up to 50 meV left. The size correction (after Kumagai and Oba) uses a static permittivity of 7.2 to 7.7 by axis.", "The remaining notes are on the crystal's structure and ground state.", "In a wide-gap oxide of Ti, V, Nb, Ta, Mo or W, the gap in r²SCAN is typically 0 to 15% below the measured edge of absorption, by our tests."], "structure": {"cell": {"a": 13.365, "b": 9.621, "c": 9.718}, "sites": [["Sc", "8d", 0.119, 0.2493, 0.0342], ["W", "4c", 0, 0.9755, 0.25], ["W", "8d", 0.1444, 0.3959, 0.3809], ["O", "8d", 0.0275, 0.3216, 0.4247], ["O", "8d", 0.0604, 0.1301, 0.8742], ["O", "8d", 0.0904, 0.0828, 0.1689], ["O", "8d", 0.1397, 0.4219, 0.9081], ["O", "8d", 0.1692, 0.3634, 0.2044], ["O", "8d", 0.2392, 0.3212, 0.4853]], "relaxed_in": "r²SCAN", "starting_structure": "a measured one from the Crystallography Open Database"}, "values": {"host_band_gap_eV": 5.75, "further_charges_may_be_stable": true, "growth_for_these_energies": {"favours_the_defect": "most", "chemical_potentials_from_elements_at_0_K_eV": {"W": -1.25}, "in_equilibrium_with": ["solid Sc₂WO₆ (structure by analogy)", "solid W₁₇O₄₇ from the Materials Project"]}, "opposite_growth": {"chemical_potentials_from_elements_at_0_K_eV": {"W": -6.02}, "in_equilibrium_with": ["O₂ gas at 1000 K and 1 bar", "solid Sc₂WO₆ (structure by analogy)"], "adds_to_formation_energy_eV": 4.77}, "unpaired_electrons": {"+6": 0, "+5": 1, "+3": 1, "+2": 0, "+1": 1, "0": 0, "-1": 1, "-2": null}}, "ground_state": {"method": "r²SCAN", "program": "our DFT code", "energy_above_hull_meV_per_atom": 0, "magnetic_order": "none"}, "notes_on_the_results": {"notes": ["Aligned by the mean electrostatic potential, HSE06's valence-band top lies 0.69 eV below r²SCAN's, and its conduction-band bottom 0.50 eV above r²SCAN's, whose gap is 4.56 eV with the supercell's settings. These values leave out spin–orbit coupling, which hardly changes the ground state's gap. Unless it is said below, a deep level stays put while those edges move, so its depth changes by that edge's shift.", "The level (+5/+3) takes more than one electron at once, but there the charge +4 lies 0.06 eV higher, so near that a negative U isn't shown.", "At a charge of +3, with one unpaired electron and 81% of the atoms' spin on one W, it has 5 O at 1.94 to 2.12 Å, and one O atom has moved 0.8 Å towards it. At a charge of +5, with one unpaired electron and 81% of the atoms' spin on one W, it has 5 O at 1.82 to 2.05 Å, and 2 O atoms have moved 0.9 to 1.0 Å towards it. At a charge of +2, it has 5 O at 1.92 to 2.19 Å, and one O atom has moved 0.9 Å towards it. At a charge of +6, it has 5 O at 1.80 to 1.92 Å, and 3 O atoms have moved 0.9 to 1.1 Å towards it. At a charge of +1, with one unpaired electron and 84% of the atoms' spin on one W, it has 5 O at 1.94 to 2.20 Å, and one O atom has moved 0.8 Å towards it.", "At a charge of +4 it or the atoms near it can rearrange, but the best such structure that was found misses being stable by 0.06 eV where it comes nearest: it has 5 O at 1.80 to 2.06 Å, and 4 O atoms have moved 0.7 to 0.8 Å off their sites.", "From its element at 0 K, whatever else that would form, it costs 1.25 eV less.", "At a charge of +3 the defect can capture an electron from the conduction-band bottom, which frees 3.02 eV. The atoms then move, by 3.6 amu^½ Å in mass-weighted distance, and give 0.84 eV to phonons, so the emission peaks at 2.18 eV. Of that relaxation, 0.33 eV is the correction for the cell's size, mostly for the ions' polarisation beyond it. The motion and its forces are only those within the cell. By the forces that set off that motion, the phonons' mean energy is 64 meV, and so the Huang–Rhys factor is 13. That makes the band 0.55 eV wide at half its height in the cold, and 0.60 eV at 300 K. The two states' parabolas cross 1.4 eV up, which is the classical barrier to capture without light. Any error in HSE06's gap passes into these energies. Stiff modes rule the phonons' mean energy, so the Huang–Rhys factor is a lower bound. This isn't the light of a transition within W's own d or f shells, which wasn't calculated. The electron is taken from its band's edge, though by this method it first traps itself in this crystal, by 0.54 eV, which would lower the zero-phonon line by as much. In our tests in GaN, this method's emission peaks were 0.15 to 0.9 eV too low.", "At a charge of +6 at least one starting structure didn't settle, or rearranged the whole cell, and is left out. Where W has a partly filled d or f shell, its levels are less sure, since r²SCAN misplaces such a shell. The spin isn't settled, since with two unpaired electrons the charge of −2 lies only about 0.12 eV higher than with none. That near the conduction-band bottom, and at so high a charge, (−1/−2) may not lie in the gap at all, given the error of the correction for the cell's size. At a charge of +6 the correction for the cell's size is 7.1 eV. It takes the charge as a point, and hasn't been tested here at so high a charge, so what rests on that state is less sure than usual.", "O₂ is taken as no richer than at 1000 K and 1 bar, and all else is at 0 K. With the Fermi level less than 1.57 eV above the valence-band top its energy is below zero, so it would form until it had pushed the Fermi level back.", "At a charge of −3 and −4, where it isn't stable, the last carriers may be the band's own, which only so small a cell holds near the defect. The size correction reaches 7.1 eV, so the energy at a charge of +6, +5, +4, +3 and −4 is less sure. The level (+6/+5) lies inside r²SCAN's own valence band, and would leave the gap if it moved with that edge to HSE06's. The level (−1/−2) lies inside r²SCAN's own conduction band, and would leave the gap if it moved with that edge to HSE06's. By this method, the last hole at a charge of +6 is bound hardly more deeply, if at all, than one that traps itself in the perfect crystal, which gains 0.59 eV with its self-interaction avoided. So it may belong or pass to the host, and that charge may not be stable. By this method, the last electron at a charge of −2 is bound hardly more deeply, if at all, than one that traps itself in the perfect crystal, which gains 0.54 eV with its self-interaction avoided. So it may belong or pass to the host, and that charge may not be stable. Its structure at a charge of 0, −1 and −2 isn't described here, and may differ by bonds that are broken or made. Each charge's spin was chosen at a k-point that splits degenerate levels, and in PBEsol unless another came close there, so a higher one may be the true one. Only its likeliest places were calculated, so a lower one may have been missed. Only the nearest neighbours are listed, so longer bonds may be left out. In such a compound of W, HSE06's gap may be too wide as well as too narrow, and the levels' depths err with it. The edges' error also passes into the formation energies of charged states, and of those with a shallow or localised carrier."]}, "run_times": {"this_property": ["Our DFT code, r²SCAN single point (68 atoms, 8 k-points): 11 s on 16 vCPUs (AMD EPYC).", "Our DFT code, HSE06 single point with band energies (68 atoms, 4 k-points, bands at 3 k-points): 7.9 min on 32 vCPUs (Intel Xeon).", "Our DFT code, r²SCAN single point with band energies (68 atoms, 3×3×3 k-mesh, bands at 4 k-points): 22 s on 16 vCPUs (AMD EPYC).", "Our DFT code, r²SCAN DFPT Γ-point phonons, permittivity and Born charges with their ground state (68 atoms, 8 k-points, further k-points of its own for the field's response): 5.4 min on 16 vCPUs (AMD EPYC).", "pydefect, finite-size charge corrections, 36 runs: 1 to 2 s each on 4 vCPUs, summing to 71 s.", "Its runs, timed or not, include those on the perfect crystal, and any on an element, but not those behind its hull of competing phases."]}}